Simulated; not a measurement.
{"formula": "Ag2CoI4", "space_group": "I-42m", "property": "altermagnetism and spin splitting", "method": {"name": "r²SCAN+U+rVV10 (U = 2.3 eV on Co)", "program": "dft", "known_error": "Its classing of a given order agreed with a second analysis for all 137 antiferromagnets in our tests, so it is as sure as the calculated order and structure."}, "notes": ["These values belong to the calculated collinear order, which may well not be the real one, and another order would have others.", "The values leave out spin–orbit coupling.", "The remaining notes are on the crystal's structure and ground state.", "In our tests on five chlorides and bromides, the gap in r²SCAN with a U was up to 1.5 eV too narrow.", "With spin–orbit coupling a gap in r²SCAN+U+rVV10 is usually too narrow, so it needn't be nearer the real one than the gap without.", "r²SCAN+U+rVV10 can choose the wrong magnetic order, or give one to a crystal that really has none."], "structure": {"cell": {"a": 6.392, "c": 12.023}, "sites": [["Ag", "4d", 0, 0.5, 0.25], ["Co", "2a", 0, 0, 0], ["I", "8i", 0.2494, 0.2494, 0.1105]], "relaxed_in": "r²SCAN+U+rVV10 (U = 2.3 eV on Co)", "starting_structure": "a calculated one, made by putting other elements into a structure from the Materials Project or the Crystallography Open Database and relaxing it with the learned potential PET-OMat"}, "values": {"is_altermagnet": false, "largest_spin_moment_within_a_sphere_μB": 2.58}, "ground_state": {"method": "r²SCAN+U+rVV10", "program": "dft", "energy_above_hull_meV_per_atom": 10, "magnetic_order": "antiferromagnetic"}, "notes_on_the_results": {"notes": ["In the calculated order, spins are parallel out to 6.39 Å, and opposed in all of the Co–Co pairs at 7.52 Å and in none at 9.04 Å. The real crystal's pattern can be another.", "It isn't an altermagnet, since a translation takes one spin's atoms to the other's, which makes the two spins' bands the same at every k-point. None of the orders that were searched is one."]}}